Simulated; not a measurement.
{"material": "amorphous Ti₀.₆Zn₀.₄O₁.₃₇N₀.₁₅ on GaN", "family": "amorphous insulators on GaN and silicon carbide", "design": {"channel": "GaN", "host": "Ti", "guest": "Zn", "share": 0.4, "nitrogen": 0.1}, "what": "one periodic stack of amorphous Ti₀.₆Zn₀.₄O₁.₃₇N₀.₁₅ and GaN(0001), with two interfaces", "formula": "Ga120Ti29Zn19H18N128O74", "method": "Quenched from the melt with the learned potential PET-MAD, and partly relaxed in r²SCAN with the channel's inner planes held. The barriers use this stack's line-up, HSE06 edges for the channel, and dielectric-dependent PBE0 edges for the vibrating glass. The channel is two mirrored halves, whose backs are capped with hydrogen and face each other across a gap.", "check_against_measurements": {"summary": "Barriers for holes were compared with 18 photoemission values from three groups, mostly of simple oxides on GaN. A change of insulator within one group's values was 0.63 eV off, against 1.03 eV for predicting no change, but among the metal oxides alone it was hardly better than predicting no change. Barriers for electrons failed the same check (1.6 eV off, no better than no change), and oxynitrides, the interface's own dipole and the other properties are unchecked.", "properties": {"barrier for holes": {"bar": "missed, with an error in a change of 0.63 eV, where 0.5 was allowed and predicting no change gives 1.03", "least_change_taken_as_resolved": "0.65 eV"}}, "failed": {"barrier for electrons": "an error in a change of 1.63 eV, against a bar of 0.50 and 1.60 for predicting no change"}}, "known_limit": "Against 12 measured cases on GaN and SiC, ten of this method's conduction edges were within about 0.8 eV, as often high as low. MgO's was about 3 eV too low, and that of an oxide of Al and Ti 1.5 eV too high. So a change in the barrier for electrons between insulators was no better than predicting none.", "caveats": ["By our own rule, a cell is partly crystallised if its cations' strongest Bragg peak is over half a perfect crystal's. Glassy ones have 0.15 to 0.4 of it, and some lie between.", "The hybrid's gaps of these glasses can miss those of real films by about 2 eV either way. Silica's is 9.9 eV against a measured 8.9 (Afanas'ev and Stesmans, 2000), and MgO's barriers on GaN are 2.3 eV for holes and 0.1 for electrons, against a measured 1.2 and 2.8 (Supardan and colleagues, 2019)."], "against_photoemission": "This very pair wasn't compared. In the check's TiO₂ on GaN, the insulator's conduction edge over the channel's valence edge is 0.53 eV above one group's measured value, and the barrier for holes is 0.34 eV above one group's measured value. Nitrogen moves the valence edge, and this design may miss by another amount.", "quench_ps": 13.8, "partly_crystallised": false, "strongest_bragg_peak_of_the_cations": 0.214, "barriers_ev": {"electrons": 1.002, "holes": 0.134}, "r2scan_gap_at_one_k_point_ev": 1.71, "largest_force_left_ev_angstrom": 0.073, "structure_from_learned_potential": {"lattice_angstrom": [[9.567, 5.524, 0.0], [-9.567, 5.524, 0.0], [0.0, 0.0, 46.281]], "sites_fractional": [["Ga", 0.0007, 0.505, 0.606], ["Ga", 0.1658, 0.8374, 0.6048], ["Ga", 0.9975, 0.0009, 0.609], ["Ga", 0.1632, 0.3384, 0.6063], ["Ga", 0.3361, 0.6746, 0.6073], ["Ga", 0.3315, 0.1737, 0.6053], ["Ga", 0.5011, 0.5058, 0.6038], ["Ga", 0.6665, 0.8411, 0.6074], ["Ga", 0.5005, 0.0041, 0.6054], ["Ga", 0.6699, 0.341, 0.6062], ["Ga", 0.8364, 0.6715, 0.6058], ["Ga", 0.8364, 0.1732, 0.6068], ["N", 0.1681, 0.6708, 0.5929], ["N", 0.3337, 0.0056, 0.5923], ["N", 0.1607, 0.1691, 0.5931], ["N", 0.3315, 0.5052, 0.5927], ["N", 0.5014, 0.8381, 0.5919], ["N", 0.502, 0.3382, 0.592], ["N", 0.6699, 0.6752, 0.593], ["N", 0.8349, 0.0051, 0.5934], ["N", 0.6686, 0.1719, 0.593], ["N", 0.8353, 0.5051, 0.5916], ["N", 0.0002, 0.8395, 0.592], ["N", 0.9993, 0.3387, 0.5919], ["Ga", 0.167, 0.6669, 0.5504], ["Ga", 0.3336, 0.0007, 0.5501], ["Ga", 0.1648, 0.1662, 0.5507], ["Ga", 0.3324, 0.5007, 0.5503], ["Ga", 0.5004, 0.8337, 0.5501], ["Ga", 0.5006, 0.3335, 0.5499], ["Ga", 0.6679, 0.6687, 0.5503], ["Ga", 0.834, 0.0006, 0.5509], ["Ga", 0.6673, 0.1674, 0.5505], ["Ga", 0.8337, 0.5005, 0.5499], ["Ga", 0.9998, 0.8347, 0.5502], ["Ga", 0.9997, 0.3338, 0.5501], ["N", 0.0, 0.5, 0.5363], ["N", 0.1667, 0.8333, 0.5363], ["N", 0.0, 0.0, 0.5363], ["N", 0.1667, 0.3333, 0.5363], ["N", 0.3333, 0.6667, 0.5363], ["N", 0.3333, 0.1667, 0.5363], ["N", 0.5, 0.5, 0.5363], ["N", 0.6667, 0.8333, 0.5363], ["N", 0.5, 0.0, 0.5363], ["N", 0.6667, 0.3333, 0.5363], ["N", 0.8333, 0.6667, 0.5363], ["N", 0.8333, 0.1667, 0.5363], ["Ga", 0.0, 0.5, 0.494], ["Ga", 0.1667, 0.8333, 0.494], ["Ga", 0.0, 0.0, 0.494], ["Ga", 0.1667, 0.3333, 0.494], ["Ga", 0.3333, 0.6667, 0.494], ["Ga", 0.3333, 0.1667, 0.494], ["Ga", 0.5, 0.5, 0.494], ["Ga", 0.6667, 0.8333, 0.494], ["Ga", 0.5, 0.0, 0.494], ["Ga", 0.6667, 0.3333, 0.494], ["Ga", 0.8333, 0.6667, 0.494], ["Ga", 0.8333, 0.1667, 0.494], ["N", 0.1667, 0.6667, 0.4802], ["N", 0.3333, 1.0, 0.4802], ["N", 0.1667, 0.1667, 0.4802], ["N", 0.3333, 0.5, 0.4802], ["N", 0.5, 0.8333, 0.4802], ["N", 0.5, 0.3333, 0.4802], ["N", 0.6667, 0.6667, 0.4802], ["N", 0.8333, 1.0, 0.4802], ["N", 0.6667, 0.1667, 0.4802], ["N", 0.8333, 0.5, 0.4802], ["N", 0.0, 0.8333, 0.4802], ["N", 1.0, 0.3333, 0.4802], ["Ga", 0.1667, 0.6667, 0.4379], ["Ga", 0.3333, 1.0, 0.4379], ["Ga", 0.1667, 0.1667, 0.4379], ["Ga", 0.3333, 0.5, 0.4379], ["Ga", 0.5, 0.8333, 0.4379], ["Ga", 0.5, 0.3333, 0.4379], ["Ga", 0.6667, 0.6667, 0.4379], ["Ga", 0.8333, 1.0, 0.4379], ["Ga", 0.6667, 0.1667, 0.4379], ["Ga", 0.8333, 0.5, 0.4379], ["Ga", 0.0, 0.8333, 0.4379], ["Ga", 1.0, 0.3333, 0.4379], ["N", 0.0, 0.5, 0.4241], ["N", 0.1667, 0.8333, 0.4241], ["N", 0.0, 0.0, 0.4241], ["N", 0.1667, 0.3333, 0.4241], ["N", 0.3333, 0.6667, 0.4241], ["N", 0.3333, 0.1667, 0.4241], ["N", 0.5, 0.5, 0.4241], ["N", 0.6667, 0.8333, 0.4241], ["N", 0.5, 0.0, 0.4241], ["N", 0.6667, 0.3333, 0.4241], ["N", 0.8333, 0.6667, 0.4241], ["N", 0.8333, 0.1667, 0.4241], ["Ga", 0.0, 0.5, 0.3818], ["Ga", 0.1667, 0.8333, 0.3818], ["Ga", 0.0, 0.0, 0.3818], ["Ga", 0.1667, 0.3333, 0.3818], ["Ga", 0.3333, 0.6667, 0.3818], ["Ga", 0.3333, 0.1667, 0.3818], ["Ga", 0.5, 0.5, 0.3818], ["Ga", 0.6667, 0.8333, 0.3818], ["Ga", 0.5, 0.0, 0.3818], ["Ga", 0.6667, 0.3333, 0.3818], ["Ga", 0.8333, 0.6667, 0.3818], ["Ga", 0.8333, 0.1667, 0.3818], ["N", 0.1667, 0.6667, 0.3679], ["N", 0.3333, 1.0, 0.3679], ["N", 0.1667, 0.1667, 0.3679], ["N", 0.3333, 0.5, 0.3679], ["N", 0.5, 0.8333, 0.3679], ["N", 0.5, 0.3333, 0.3679], ["N", 0.6667, 0.6667, 0.3679], ["N", 0.8333, 1.0, 0.3679], ["N", 0.6667, 0.1667, 0.3679], ["N", 0.8333, 0.5, 0.3679], ["N", 0.0, 0.8333, 0.3679], ["N", 1.0, 0.3333, 0.3679], ["H", 0.3333, 1.0, 0.3459], ["H", 0.1667, 0.1667, 0.3459], ["H", 0.3333, 0.5, 0.3459], ["H", 0.5, 0.8333, 0.3459], ["H", 0.6667, 0.6667, 0.3459], ["H", 0.6667, 0.1667, 0.3459], ["H", 0.8333, 0.5, 0.3459], ["H", 0.0, 0.8333, 0.3459], ["H", 1.0, 0.3333, 0.3459], ["Ga", 0.003, 0.4939, 0.9994], ["Ga", 0.1596, 0.8241, 0.9994], ["Ga", 0.0013, 0.9995, 0.0006], ["Ga", 0.1674, 0.3285, 0.9991], ["Ga", 0.3282, 0.6612, 0.9981], ["Ga", 0.3292, 0.1631, 0.0002], ["Ga", 0.5014, 0.5038, 0.9991], ["Ga", 0.6708, 0.8314, 0.9989], ["Ga", 0.4971, 0.9952, 0.0064], ["Ga", 0.667, 0.3332, 0.0065], ["Ga", 0.8331, 0.6664, 0.0006], ["Ga", 0.8412, 0.1631, 0.9974], ["N", 0.1657, 0.6612, 0.0146], ["N", 0.3301, 0.9946, 0.0136], ["N", 0.167, 0.1651, 0.0152], ["N", 0.3329, 0.4985, 0.0133], ["N", 0.4993, 0.8287, 0.0123], ["N", 0.4996, 0.333, 0.0131], ["N", 0.6665, 0.6656, 0.0148], ["N", 0.8322, 0.998, 0.0141], ["N", 0.6685, 0.1642, 0.0118], ["N", 0.8363, 0.498, 0.0133], ["N", 0.9982, 0.8313, 0.0146], ["N", 0.9996, 0.328, 0.0138], ["Ga", 0.167, 0.6659, 0.056], ["Ga", 0.3306, 0.9989, 0.0566], ["Ga", 0.1659, 0.1668, 0.0564], ["Ga", 0.3326, 0.4995, 0.0554], ["Ga", 0.4998, 0.8298, 0.0561], ["Ga", 0.498, 0.3339, 0.0565], ["Ga", 0.6667, 0.6667, 0.0562], ["Ga", 0.8336, 0.9997, 0.0558], ["Ga", 0.669, 0.1663, 0.0571], ["Ga", 0.8364, 0.5023, 0.0566], ["Ga", 0.9999, 0.8337, 0.0562], ["Ga", 0.0007, 0.3327, 0.0557], ["N", 0.0, 0.5, 0.0699], ["N", 0.1667, 0.8333, 0.0699], ["N", 0.0, 0.0, 0.0699], ["N", 0.1667, 0.3333, 0.0699], ["N", 0.3333, 0.6667, 0.0699], ["N", 0.3333, 0.1667, 0.0699], ["N", 0.5, 0.5, 0.0699], ["N", 0.6667, 0.8333, 0.0699], ["N", 0.5, 0.0, 0.0699], ["N", 0.6667, 0.3333, 0.0699], ["N", 0.8333, 0.6667, 0.0699], ["N", 0.8333, 0.1667, 0.0699], ["Ga", 0.0, 0.5, 0.1122], ["Ga", 0.1667, 0.8333, 0.1122], ["Ga", 0.0, 0.0, 0.1122], ["Ga", 0.1667, 0.3333, 0.1122], ["Ga", 0.3333, 0.6667, 0.1122], ["Ga", 0.3333, 0.1667, 0.1122], ["Ga", 0.5, 0.5, 0.1122], ["Ga", 0.6667, 0.8333, 0.1122], ["Ga", 0.5, 0.0, 0.1122], ["Ga", 0.6667, 0.3333, 0.1122], ["Ga", 0.8333, 0.6667, 0.1122], ["Ga", 0.8333, 0.1667, 0.1122], ["N", 0.1667, 0.6667, 0.1261], ["N", 0.3333, 1.0, 0.1261], ["N", 0.1667, 0.1667, 0.1261], ["N", 0.3333, 0.5, 0.1261], ["N", 0.5, 0.8333, 0.1261], ["N", 0.5, 0.3333, 0.1261], ["N", 0.6667, 0.6667, 0.1261], ["N", 0.8333, 1.0, 0.1261], ["N", 0.6667, 0.1667, 0.1261], ["N", 0.8333, 0.5, 0.1261], ["N", 0.0, 0.8333, 0.1261], ["N", 1.0, 0.3333, 0.1261], ["Ga", 0.1667, 0.6667, 0.1684], ["Ga", 0.3333, 1.0, 0.1684], ["Ga", 0.1667, 0.1667, 0.1684], ["Ga", 0.3333, 0.5, 0.1684], ["Ga", 0.5, 0.8333, 0.1684], ["Ga", 0.5, 0.3333, 0.1684], ["Ga", 0.6667, 0.6667, 0.1684], ["Ga", 0.8333, 1.0, 0.1684], ["Ga", 0.6667, 0.1667, 0.1684], ["Ga", 0.8333, 0.5, 0.1684], ["Ga", 0.0, 0.8333, 0.1684], ["Ga", 1.0, 0.3333, 0.1684], ["N", 0.0, 0.5, 0.1822], ["N", 0.1667, 0.8333, 0.1822], ["N", 0.0, 0.0, 0.1822], ["N", 0.1667, 0.3333, 0.1822], ["N", 0.3333, 0.6667, 0.1822], ["N", 0.3333, 0.1667, 0.1822], ["N", 0.5, 0.5, 0.1822], ["N", 0.6667, 0.8333, 0.1822], ["N", 0.5, 0.0, 0.1822], ["N", 0.6667, 0.3333, 0.1822], ["N", 0.8333, 0.6667, 0.1822], ["N", 0.8333, 0.1667, 0.1822], ["Ga", 0.0, 0.5, 0.2245], ["Ga", 0.1667, 0.8333, 0.2245], ["Ga", 0.0, 0.0, 0.2245], ["Ga", 0.1667, 0.3333, 0.2245], ["Ga", 0.3333, 0.6667, 0.2245], ["Ga", 0.3333, 0.1667, 0.2245], ["Ga", 0.5, 0.5, 0.2245], ["Ga", 0.6667, 0.8333, 0.2245], ["Ga", 0.5, 0.0, 0.2245], ["Ga", 0.6667, 0.3333, 0.2245], ["Ga", 0.8333, 0.6667, 0.2245], ["Ga", 0.8333, 0.1667, 0.2245], ["N", 0.1667, 0.6667, 0.2383], ["N", 0.3333, 1.0, 0.2383], ["N", 0.1667, 0.1667, 0.2383], ["N", 0.3333, 0.5, 0.2383], ["N", 0.5, 0.8333, 0.2383], ["N", 0.5, 0.3333, 0.2383], ["N", 0.6667, 0.6667, 0.2383], ["N", 0.8333, 1.0, 0.2383], ["N", 0.6667, 0.1667, 0.2383], ["N", 0.8333, 0.5, 0.2383], ["N", 0.0, 0.8333, 0.2383], ["N", 1.0, 0.3333, 0.2383], ["H", 0.3333, 1.0, 0.2603], ["H", 0.1667, 0.1667, 0.2603], ["H", 0.3333, 0.5, 0.2603], ["H", 0.5, 0.8333, 0.2603], ["H", 0.6667, 0.6667, 0.2603], ["H", 0.6667, 0.1667, 0.2603], ["H", 0.8333, 0.5, 0.2603], ["H", 0.0, 0.8333, 0.2603], ["H", 1.0, 0.3333, 0.2603], ["O", 0.9639, 0.1701, 0.6947], ["O", 0.3942, 0.7709, 0.7968], ["O", 0.9614, 0.9626, 0.65], ["O", 0.0086, 0.4656, 0.9595], ["Ti", 0.1836, 0.1442, 0.9376], ["O", 0.8544, 0.1832, 0.6472], ["O", 0.9172, 0.9712, 0.8494], ["O", 0.2189, 0.8907, 0.7506], ["N", 0.407, 0.4229, 0.6978], ["N", 0.277, 0.931, 0.8316], ["N", 0.1154, 0.7706, 0.9612], ["Zn", 0.9102, 0.6549, 0.7894], ["Ti", 0.0532, 0.1408, 0.8277], ["O", 0.8014, 0.6478, 0.9616], ["Ti", 0.5138, 0.3226, 0.7104], ["N", 0.9289, 0.5697, 0.7557], ["Ti", 0.6807, 0.6656, 0.9383], ["Zn", 0.2987, 0.3227, 0.6631], ["O", 0.9603, 0.6814, 0.6932], ["Ti", 0.9971, 0.3073, 0.9312], ["O", 0.4601, 0.3762, 0.7757], ["Ti", 0.4822, 0.848, 0.671], ["O", 0.3458, 0.1179, 0.7861], ["O", 0.672, 0.3809, 0.7954], ["Ti", 0.8228, 0.9865, 0.9326], ["O", 0.176, 0.9673, 0.6943], ["O", 0.4703, 0.5843, 0.8056], ["O", 0.498, 0.0115, 0.6456], ["O", 0.1277, 0.7374, 0.797], ["O", 0.5002, 0.2886, 0.8411], ["O", 0.1515, 0.3471, 0.6465], ["O", 0.0438, 0.6364, 0.9076], ["O", 0.8637, 0.666, 0.645], ["O", 0.6139, 0.1247, 0.7928], ["O", 0.8391, 0.8306, 0.9185], ["O", 0.4068, 0.7677, 0.8536], ["O", 0.663, 0.8721, 0.6474], ["Ti", 0.1991, 0.3153, 0.8836], ["Zn", 0.3313, 0.499, 0.9403], ["Zn", 0.6203, 0.5896, 0.7777], ["O", 0.0106, 0.0066, 0.9613], ["Zn", 0.6928, 0.1046, 0.7286], ["O", 0.357, 0.1927, 0.7341], ["O", 0.7867, 0.6854, 0.8117], ["Ti", 0.2703, 0.2462, 0.7663], ["N", 0.4989, 0.6973, 0.6961], ["O", 0.9152, 0.1231, 0.8034], ["O", 0.2381, 0.3886, 0.7513], ["O", 0.8624, 0.3704, 0.6897], ["Ti", 0.9601, 0.6004, 0.8732], ["Zn", 0.0372, 0.9706, 0.8818], ["O", 0.1743, 0.3194, 0.9596], ["O", 0.0126, 0.1543, 0.9142], ["O", 0.2725, 0.6409, 0.744], ["O", 0.5111, 0.5388, 0.9603], ["Zn", 0.9311, 0.9326, 0.7626], ["Ti", 0.8144, 0.7818, 0.8447], ["Ti", 0.1991, 0.9355, 0.793], ["Ti", 0.133, 0.6398, 0.942], ["Ti", 0.2507, 0.758, 0.8282], ["Ti", 0.0295, 0.8427, 0.6701], ["Ti", 0.527, 0.5536, 0.8839], ["O", 0.3001, 0.6511, 0.9583], ["O", 0.1825, 0.5081, 0.8013], ["O", 0.884, 0.3169, 0.9062], ["Ti", 0.5343, 0.2381, 0.7709], ["O", 0.3754, 0.8893, 0.697], ["O", 0.693, 0.1654, 0.8491], ["O", 0.7002, 0.359, 0.6459], ["Ti", 0.6825, 0.3254, 0.8328], ["O", 0.3175, 0.1802, 0.6445], ["O", 0.9957, 0.4932, 0.6466], ["N", 0.7745, 0.7436, 0.7518], ["O", 0.3599, 0.4369, 0.8623], ["O", 0.1602, 0.8544, 0.6446], ["Ti", 0.5221, 0.751, 0.8281], ["Ti", 0.7499, 0.118, 0.8144], ["Ti", 0.651, 0.7859, 0.7306], ["O", 0.2996, 0.2874, 0.9111], ["O", 0.5038, 0.0666, 0.7442], ["Ti", 0.5596, 0.5743, 0.6782], ["O", 0.1831, 0.1415, 0.8598], ["Zn", 0.1237, 0.6781, 0.7496], ["O", 0.0576, 0.2791, 0.8513], ["O", 0.4952, 0.5116, 0.6432], ["O", 0.9416, 0.7535, 0.866], ["O", 0.6367, 0.3407, 0.7392], ["Zn", 0.504, 0.934, 0.7728], ["O", 0.3153, 0.1518, 0.9617], ["O", 0.7932, 0.4601, 0.8578], ["O", 0.0501, 0.9567, 0.7969], ["O", 0.8592, 0.3282, 0.8108], ["O", 0.6519, 0.9265, 0.7498], ["N", 0.6997, 0.9838, 0.9062], ["Zn", 0.0394, 0.4201, 0.8298], ["Zn", 0.3332, 0.112, 0.8467], ["Zn", 0.0065, 0.8368, 0.9404], ["O", 0.4871, 0.6453, 0.9108], ["Zn", 0.6617, 0.1818, 0.6662], ["O", 0.6713, 0.0299, 0.6896], ["Ti", 0.8178, 0.9969, 0.6724], ["O", 0.0937, 0.6063, 0.8491], ["O", 0.8818, 0.2445, 0.7452], ["Ti", 0.0393, 0.2567, 0.7299], ["Zn", 0.3369, 0.031, 0.6609], ["O", 0.494, 0.1786, 0.6898], ["O", 0.1679, 0.433, 0.9089], ["O", 0.0709, 0.1237, 0.7487], ["O", 0.1439, 0.9914, 0.9148], ["Ti", 0.3294, 0.9978, 0.7208], ["Ti", 0.3226, 0.5817, 0.778], ["Zn", 0.5677, 0.8236, 0.887], ["Zn", 0.7555, 0.1525, 0.8869], ["O", 0.6628, 0.918, 0.818], ["Ti", 0.3436, 0.5455, 0.7175], ["O", 0.6777, 0.51, 0.6939], ["O", 0.6898, 0.8374, 0.9594], ["Zn", 0.8354, 0.6275, 0.7281], ["O", 0.2168, 0.2528, 0.805], ["O", 0.8562, 0.1561, 0.9579], ["O", 0.7911, 0.869, 0.6994], ["O", 0.4856, 0.6158, 0.7481], ["N", 0.6273, 0.7095, 0.8583], ["O", 0.1389, 0.4238, 0.7033], ["Ti", 0.0032, 0.3455, 0.6709], ["O", 0.6534, 0.5442, 0.9069], ["Ti", 0.8482, 0.5083, 0.668], ["Zn", 0.4051, 0.3882, 0.8224], ["Zn", 0.8689, 0.387, 0.7694], ["O", 0.3632, 0.7214, 0.6462]]}, "structure_after_r2scan": {"lattice_angstrom": [[9.567, 5.524, 0.0], [-9.567, 5.524, 0.0], [0.0, 0.0, 46.281]], "sites_fractional": [["Ga", 0.0018, 0.5034, 0.606], ["Ga", 0.1664, 0.8362, 0.6049], ["Ga", 0.998, 0.9991, 0.609], ["Ga", 0.1645, 0.3374, 0.6064], ["Ga", 0.3374, 0.6736, 0.6072], ["Ga", 0.3323, 0.1718, 0.6054], ["Ga", 0.5019, 0.5046, 0.6039], ["Ga", 0.6674, 0.84, 0.6075], ["Ga", 0.5016, 0.0028, 0.6055], ["Ga", 0.6708, 0.3398, 0.6063], ["Ga", 0.8376, 0.6699, 0.606], ["Ga", 0.8375, 0.1719, 0.6068], ["N", 0.1691, 0.6698, 0.5929], ["N", 0.3346, 0.0042, 0.5922], ["N", 0.1617, 0.1679, 0.5931], ["N", 0.3328, 0.5044, 0.5926], ["N", 0.5026, 0.8373, 0.5918], ["N", 0.5029, 0.337, 0.5921], ["N", 0.671, 0.6741, 0.5931], ["N", 0.8357, 0.0038, 0.5934], ["N", 0.6697, 0.171, 0.593], ["N", 0.8365, 0.5038, 0.5916], ["N", 0.001, 0.8384, 0.592], ["N", 0.0005, 0.3375, 0.5919], ["Ga", 0.1671, 0.6668, 0.5504], ["Ga", 0.3338, 0.0006, 0.5502], ["Ga", 0.1648, 0.1661, 0.5508], ["Ga", 0.3325, 0.5006, 0.5503], ["Ga", 0.5006, 0.8337, 0.5502], ["Ga", 0.5007, 0.3334, 0.55], ["Ga", 0.6681, 0.6687, 0.5505], ["Ga", 0.8341, 0.0005, 0.551], ["Ga", 0.6675, 0.1674, 0.5506], ["Ga", 0.8339, 0.5004, 0.55], ["Ga", 0.9999, 0.8346, 0.5502], ["Ga", 0.9999, 0.3337, 0.5502], ["N", 0.0, 0.5, 0.5363], ["N", 0.1667, 0.8333, 0.5363], ["N", 0.0, 0.0, 0.5363], ["N", 0.1667, 0.3333, 0.5363], ["N", 0.3333, 0.6667, 0.5363], ["N", 0.3333, 0.1667, 0.5363], ["N", 0.5, 0.5, 0.5363], ["N", 0.6667, 0.8333, 0.5363], ["N", 0.5, 0.0, 0.5363], ["N", 0.6667, 0.3333, 0.5363], ["N", 0.8333, 0.6667, 0.5363], ["N", 0.8333, 0.1667, 0.5363], ["Ga", 0.0, 0.5, 0.494], ["Ga", 0.1667, 0.8333, 0.494], ["Ga", 0.0, 0.0, 0.494], ["Ga", 0.1667, 0.3333, 0.494], ["Ga", 0.3333, 0.6667, 0.494], ["Ga", 0.3333, 0.1667, 0.494], ["Ga", 0.5, 0.5, 0.494], ["Ga", 0.6667, 0.8333, 0.494], ["Ga", 0.5, 0.0, 0.494], ["Ga", 0.6667, 0.3333, 0.494], ["Ga", 0.8333, 0.6667, 0.494], ["Ga", 0.8333, 0.1667, 0.494], ["N", 0.1667, 0.6667, 0.4802], ["N", 0.3333, 1.0, 0.4802], ["N", 0.1667, 0.1667, 0.4802], ["N", 0.3333, 0.5, 0.4802], ["N", 0.5, 0.8333, 0.4802], ["N", 0.5, 0.3333, 0.4802], ["N", 0.6667, 0.6667, 0.4802], ["N", 0.8333, 1.0, 0.4802], ["N", 0.6667, 0.1667, 0.4802], ["N", 0.8333, 0.5, 0.4802], ["N", 0.0, 0.8333, 0.4802], ["N", 1.0, 0.3333, 0.4802], ["Ga", 0.1667, 0.6667, 0.4379], ["Ga", 0.3333, 1.0, 0.4379], ["Ga", 0.1667, 0.1667, 0.4379], ["Ga", 0.3333, 0.5, 0.4379], ["Ga", 0.5, 0.8333, 0.4379], ["Ga", 0.5, 0.3333, 0.4379], ["Ga", 0.6667, 0.6667, 0.4379], ["Ga", 0.8333, 1.0, 0.4379], ["Ga", 0.6667, 0.1667, 0.4379], ["Ga", 0.8333, 0.5, 0.4379], ["Ga", 0.0, 0.8333, 0.4379], ["Ga", 1.0, 0.3333, 0.4379], ["N", 0.0, 0.5, 0.4241], ["N", 0.1667, 0.8333, 0.4241], ["N", 0.0, 0.0, 0.4241], ["N", 0.1667, 0.3333, 0.4241], ["N", 0.3333, 0.6667, 0.4241], ["N", 0.3333, 0.1667, 0.4241], ["N", 0.5, 0.5, 0.4241], ["N", 0.6667, 0.8333, 0.4241], ["N", 0.5, 0.0, 0.4241], ["N", 0.6667, 0.3333, 0.4241], ["N", 0.8333, 0.6667, 0.4241], ["N", 0.8333, 0.1667, 0.4241], ["Ga", 0.0, 0.5, 0.3818], ["Ga", 0.1667, 0.8333, 0.3818], ["Ga", 0.0, 0.0, 0.3818], ["Ga", 0.1667, 0.3333, 0.3818], ["Ga", 0.3333, 0.6667, 0.3818], ["Ga", 0.3333, 0.1667, 0.3818], ["Ga", 0.5, 0.5, 0.3818], ["Ga", 0.6667, 0.8333, 0.3818], ["Ga", 0.5, 0.0, 0.3818], ["Ga", 0.6667, 0.3333, 0.3818], ["Ga", 0.8333, 0.6667, 0.3818], ["Ga", 0.8333, 0.1667, 0.3818], ["N", 0.1667, 0.6667, 0.3679], ["N", 0.3333, 1.0, 0.3679], ["N", 0.1667, 0.1667, 0.3679], ["N", 0.3333, 0.5, 0.3679], ["N", 0.5, 0.8333, 0.3679], ["N", 0.5, 0.3333, 0.3679], ["N", 0.6667, 0.6667, 0.3679], ["N", 0.8333, 1.0, 0.3679], ["N", 0.6667, 0.1667, 0.3679], ["N", 0.8333, 0.5, 0.3679], ["N", 0.0, 0.8333, 0.3679], ["N", 1.0, 0.3333, 0.3679], ["H", 0.3333, 1.0, 0.3459], ["H", 0.1667, 0.1667, 0.3459], ["H", 0.3333, 0.5, 0.3459], ["H", 0.5, 0.8333, 0.3459], ["H", 0.6667, 0.6667, 0.3459], ["H", 0.6667, 0.1667, 0.3459], ["H", 0.8333, 0.5, 0.3459], ["H", 0.0, 0.8333, 0.3459], ["H", 1.0, 0.3333, 0.3459], ["Ga", 0.0014, 0.4915, 0.9991], ["Ga", 0.158, 0.8227, 0.9991], ["Ga", 0.9999, 0.9981, 0.0005], ["Ga", 0.1662, 0.3269, 0.9985], ["Ga", 0.3277, 0.6596, 0.998], ["Ga", 0.3279, 0.1617, 0.9999], ["Ga", 0.5001, 0.5028, 0.9987], ["Ga", 0.6699, 0.8304, 0.9986], ["Ga", 0.4962, 0.9944, 0.0059], ["Ga", 0.666, 0.3327, 0.0058], ["Ga", 0.8317, 0.6648, 0.0004], ["Ga", 0.84, 0.1618, 0.9969], ["N", 0.1647, 0.6596, 0.0144], ["N", 0.3292, 0.9937, 0.0136], ["N", 0.1661, 0.164, 0.015], ["N", 0.3315, 0.4967, 0.0132], ["N", 0.4985, 0.828, 0.0123], ["N", 0.4984, 0.3318, 0.013], ["N", 0.6654, 0.6645, 0.0146], ["N", 0.8311, 0.9971, 0.014], ["N", 0.6679, 0.1636, 0.0119], ["N", 0.8357, 0.4968, 0.0133], ["N", 0.9969, 0.8298, 0.0146], ["N", 0.9988, 0.3261, 0.0137], ["Ga", 0.1667, 0.6657, 0.0557], ["Ga", 0.3305, 0.9988, 0.0563], ["Ga", 0.1657, 0.1668, 0.0561], ["Ga", 0.3323, 0.4992, 0.0552], ["Ga", 0.4997, 0.8297, 0.0559], ["Ga", 0.4979, 0.3339, 0.0561], ["Ga", 0.6665, 0.6666, 0.056], ["Ga", 0.8334, 0.9996, 0.0556], ["Ga", 0.669, 0.1663, 0.0567], ["Ga", 0.8363, 0.5021, 0.0563], ["Ga", 0.9996, 0.8335, 0.056], ["Ga", 0.0006, 0.3324, 0.0554], ["N", 0.0, 0.5, 0.0699], ["N", 0.1667, 0.8333, 0.0699], ["N", 0.0, 0.0, 0.0699], ["N", 0.1667, 0.3333, 0.0699], ["N", 0.3333, 0.6667, 0.0699], ["N", 0.3333, 0.1667, 0.0699], ["N", 0.5, 0.5, 0.0699], ["N", 0.6667, 0.8333, 0.0699], ["N", 0.5, 0.0, 0.0699], ["N", 0.6667, 0.3333, 0.0699], ["N", 0.8333, 0.6667, 0.0699], ["N", 0.8333, 0.1667, 0.0699], ["Ga", 0.0, 0.5, 0.1122], ["Ga", 0.1667, 0.8333, 0.1122], ["Ga", 0.0, 0.0, 0.1122], ["Ga", 0.1667, 0.3333, 0.1122], ["Ga", 0.3333, 0.6667, 0.1122], ["Ga", 0.3333, 0.1667, 0.1122], ["Ga", 0.5, 0.5, 0.1122], ["Ga", 0.6667, 0.8333, 0.1122], ["Ga", 0.5, 0.0, 0.1122], ["Ga", 0.6667, 0.3333, 0.1122], ["Ga", 0.8333, 0.6667, 0.1122], ["Ga", 0.8333, 0.1667, 0.1122], ["N", 0.1667, 0.6667, 0.1261], ["N", 0.3333, 1.0, 0.1261], ["N", 0.1667, 0.1667, 0.1261], ["N", 0.3333, 0.5, 0.1261], ["N", 0.5, 0.8333, 0.1261], ["N", 0.5, 0.3333, 0.1261], ["N", 0.6667, 0.6667, 0.1261], ["N", 0.8333, 1.0, 0.1261], ["N", 0.6667, 0.1667, 0.1261], ["N", 0.8333, 0.5, 0.1261], ["N", 0.0, 0.8333, 0.1261], ["N", 1.0, 0.3333, 0.1261], ["Ga", 0.1667, 0.6667, 0.1684], ["Ga", 0.3333, 1.0, 0.1684], ["Ga", 0.1667, 0.1667, 0.1684], ["Ga", 0.3333, 0.5, 0.1684], ["Ga", 0.5, 0.8333, 0.1684], ["Ga", 0.5, 0.3333, 0.1684], ["Ga", 0.6667, 0.6667, 0.1684], ["Ga", 0.8333, 1.0, 0.1684], ["Ga", 0.6667, 0.1667, 0.1684], ["Ga", 0.8333, 0.5, 0.1684], ["Ga", 0.0, 0.8333, 0.1684], ["Ga", 1.0, 0.3333, 0.1684], ["N", 0.0, 0.5, 0.1822], ["N", 0.1667, 0.8333, 0.1822], ["N", 0.0, 0.0, 0.1822], ["N", 0.1667, 0.3333, 0.1822], ["N", 0.3333, 0.6667, 0.1822], ["N", 0.3333, 0.1667, 0.1822], ["N", 0.5, 0.5, 0.1822], ["N", 0.6667, 0.8333, 0.1822], ["N", 0.5, 0.0, 0.1822], ["N", 0.6667, 0.3333, 0.1822], ["N", 0.8333, 0.6667, 0.1822], ["N", 0.8333, 0.1667, 0.1822], ["Ga", 0.0, 0.5, 0.2245], ["Ga", 0.1667, 0.8333, 0.2245], ["Ga", 0.0, 0.0, 0.2245], ["Ga", 0.1667, 0.3333, 0.2245], ["Ga", 0.3333, 0.6667, 0.2245], ["Ga", 0.3333, 0.1667, 0.2245], ["Ga", 0.5, 0.5, 0.2245], ["Ga", 0.6667, 0.8333, 0.2245], ["Ga", 0.5, 0.0, 0.2245], ["Ga", 0.6667, 0.3333, 0.2245], ["Ga", 0.8333, 0.6667, 0.2245], ["Ga", 0.8333, 0.1667, 0.2245], ["N", 0.1667, 0.6667, 0.2383], ["N", 0.3333, 1.0, 0.2383], ["N", 0.1667, 0.1667, 0.2383], ["N", 0.3333, 0.5, 0.2383], ["N", 0.5, 0.8333, 0.2383], ["N", 0.5, 0.3333, 0.2383], ["N", 0.6667, 0.6667, 0.2383], ["N", 0.8333, 1.0, 0.2383], ["N", 0.6667, 0.1667, 0.2383], ["N", 0.8333, 0.5, 0.2383], ["N", 0.0, 0.8333, 0.2383], ["N", 1.0, 0.3333, 0.2383], ["H", 0.3333, 1.0, 0.2603], ["H", 0.1667, 0.1667, 0.2603], ["H", 0.3333, 0.5, 0.2603], ["H", 0.5, 0.8333, 0.2603], ["H", 0.6667, 0.6667, 0.2603], ["H", 0.6667, 0.1667, 0.2603], ["H", 0.8333, 0.5, 0.2603], ["H", 0.0, 0.8333, 0.2603], ["H", 1.0, 0.3333, 0.2603], ["O", 0.9678, 0.1654, 0.6941], ["O", 0.3999, 0.7685, 0.7967], ["O", 0.9628, 0.9594, 0.6498], ["O", 0.0087, 0.4643, 0.9595], ["Ti", 0.1793, 0.1367, 0.9373], ["O", 0.8562, 0.1808, 0.647], ["O", 0.9242, 0.9561, 0.8486], ["O", 0.2248, 0.8842, 0.7508], ["N", 0.4071, 0.4147, 0.6982], ["N", 0.2833, 0.9222, 0.8316], ["N", 0.1144, 0.7718, 0.9609], ["Zn", 0.9128, 0.641, 0.7896], ["Ti", 0.0573, 0.1253, 0.8263], ["O", 0.8004, 0.6441, 0.9615], ["Ti", 0.5169, 0.3169, 0.7105], ["N", 0.9325, 0.5624, 0.755], ["Ti", 0.6784, 0.6622, 0.9383], ["Zn", 0.3005, 0.3176, 0.6632], ["O", 0.9611, 0.6766, 0.6929], ["Ti", 0.999, 0.3024, 0.9302], ["O", 0.4649, 0.3703, 0.7762], ["Ti", 0.4861, 0.8433, 0.6707], ["O", 0.3513, 0.111, 0.7863], ["O", 0.6832, 0.3787, 0.7948], ["Ti", 0.8163, 0.9821, 0.9317], ["O", 0.1792, 0.9611, 0.6945], ["O", 0.4806, 0.5838, 0.8054], ["O", 0.5009, 0.0088, 0.6455], ["O", 0.1319, 0.7299, 0.7967], ["O", 0.5083, 0.2834, 0.8396], ["O", 0.1544, 0.345, 0.6464], ["O", 0.0609, 0.6295, 0.9073], ["O", 0.8672, 0.6633, 0.6448], ["O", 0.6211, 0.1219, 0.7928], ["O", 0.8314, 0.8243, 0.9185], ["O", 0.4096, 0.7563, 0.8541], ["O", 0.6646, 0.8701, 0.6473], ["Ti", 0.2049, 0.3078, 0.8813], ["Zn", 0.329, 0.4947, 0.939], ["Zn", 0.6258, 0.5815, 0.7775], ["O", 0.0063, 0.0017, 0.9615], ["Zn", 0.6951, 0.0987, 0.7286], ["O", 0.3593, 0.1865, 0.7342], ["O", 0.7981, 0.6806, 0.8125], ["Ti", 0.2695, 0.2374, 0.7655], ["N", 0.501, 0.6903, 0.696], ["O", 0.919, 0.1114, 0.8031], ["O", 0.2401, 0.3782, 0.7505], ["O", 0.8661, 0.3669, 0.6894], ["Ti", 0.969, 0.588, 0.8736], ["Zn", 0.0547, 0.9595, 0.8793], ["O", 0.1715, 0.3153, 0.9591], ["O", 0.0021, 0.1433, 0.9149], ["O", 0.2764, 0.6351, 0.744], ["O", 0.5073, 0.5338, 0.96], ["Zn", 0.9321, 0.9242, 0.7637], ["Ti", 0.822, 0.7665, 0.8463], ["Ti", 0.2051, 0.9281, 0.7929], ["Ti", 0.1347, 0.6395, 0.9431], ["Ti", 0.255, 0.7484, 0.8276], ["Ti", 0.0314, 0.8392, 0.6701], ["Ti", 0.5294, 0.5517, 0.8837], ["O", 0.3006, 0.6473, 0.9584], ["O", 0.1942, 0.506, 0.8017], ["O", 0.8876, 0.3187, 0.9054], ["Ti", 0.5389, 0.2348, 0.7715], ["O", 0.38, 0.886, 0.6968], ["O", 0.6998, 0.1623, 0.8491], ["O", 0.7033, 0.3573, 0.6458], ["Ti", 0.6911, 0.3209, 0.8324], ["O", 0.3188, 0.1749, 0.6445], ["O", 0.9993, 0.4907, 0.6464], ["N", 0.7766, 0.7366, 0.7519], ["O", 0.3666, 0.4295, 0.8612], ["O", 0.1621, 0.8515, 0.6446], ["Ti", 0.532, 0.7464, 0.8288], ["Ti", 0.7566, 0.1141, 0.8144], ["Ti", 0.6532, 0.7786, 0.7307], ["O", 0.2936, 0.2722, 0.9104], ["O", 0.5076, 0.0623, 0.7443], ["Ti", 0.558, 0.5644, 0.6787], ["O", 0.1911, 0.1327, 0.8586], ["Zn", 0.1269, 0.6713, 0.7495], ["O", 0.0612, 0.2658, 0.8507], ["O", 0.4967, 0.5076, 0.6431], ["O", 0.9554, 0.7448, 0.8678], ["O", 0.639, 0.3358, 0.7396], ["Zn", 0.5116, 0.9326, 0.7733], ["O", 0.3126, 0.1473, 0.9615], ["O", 0.799, 0.4573, 0.8574], ["O", 0.0597, 0.9563, 0.797], ["O", 0.8666, 0.321, 0.8105], ["O", 0.6535, 0.9196, 0.7494], ["N", 0.6896, 0.9769, 0.9061], ["Zn", 0.0475, 0.4091, 0.8292], ["Zn", 0.3445, 0.107, 0.8448], ["Zn", 0.9981, 0.8313, 0.9406], ["O", 0.4833, 0.6409, 0.9102], ["Zn", 0.6656, 0.1794, 0.666], ["O", 0.6757, 0.0276, 0.6894], ["Ti", 0.8208, 0.9935, 0.6728], ["O", 0.0973, 0.5943, 0.8485], ["O", 0.8851, 0.2365, 0.7449], ["Ti", 0.043, 0.2501, 0.7298], ["Zn", 0.339, 0.0262, 0.6613], ["O", 0.4965, 0.173, 0.6899], ["O", 0.1695, 0.4207, 0.9074], ["O", 0.0732, 0.1152, 0.7485], ["O", 0.1387, 0.9828, 0.9152], ["Ti", 0.3342, 0.9924, 0.7209], ["Ti", 0.3342, 0.5854, 0.7784], ["Zn", 0.5461, 0.8185, 0.8879], ["Zn", 0.7569, 0.15, 0.8876], ["O", 0.6656, 0.915, 0.818], ["Ti", 0.3443, 0.5399, 0.7177], ["O", 0.6787, 0.5037, 0.6944], ["O", 0.6853, 0.8325, 0.9594], ["Zn", 0.836, 0.6193, 0.7282], ["O", 0.2201, 0.2453, 0.8043], ["O", 0.853, 0.1539, 0.9576], ["O", 0.7925, 0.8649, 0.6994], ["O", 0.4875, 0.6089, 0.7481], ["N", 0.6337, 0.7028, 0.8583], ["O", 0.1411, 0.418, 0.7032], ["Ti", 0.0059, 0.3406, 0.671], ["O", 0.6524, 0.5404, 0.9073], ["Ti", 0.8546, 0.5063, 0.6679], ["Zn", 0.4124, 0.3821, 0.8208], ["Zn", 0.87, 0.3793, 0.7688], ["O", 0.3661, 0.7186, 0.646]]}, "definitions": "The barrier for holes is the channel's valence edge less the insulator's, and that for electrons is the insulator's conduction edge less the channel's. By our own rule, the glass's valence edge passes over one filled level for every 20 anions, which in oxides usually puts it 0.2 to 0.7 eV under the highest, and with nitrogen can put it further. Its conduction edge passes over up to as many empty levels that are spread over fewer than ten atoms.", "run_times": ["r²SCAN and HSE06 on the channel's crystal (4 atoms): 11 s on 16 vCPUs (Intel Xeon).", "melt, quench and vibrations of the glass with PET-MAD, 6 runs (114 atoms): 2,360 to 2,569 s each on 4 vCPUs (AMD EPYC).", "r²SCAN relaxation of the glass in the DFT code, 6 runs (114 atoms): 377 to 679 s each on 16 vCPUs (Intel Xeon).", "levels of the glass in the DFT code, once with HSE06 and twice with dielectric-dependent PBE0, 6 runs (114 atoms): 500 to 1,072 s each on 16 vCPUs (Intel Xeon).", "melt and quench of the insulator on the channel with PET-MAD, 10 runs (298 atoms): 1,181 to 2,015 s each on 16 vCPUs (AMD EPYC).", "r²SCAN relaxation of the stack in the DFT code, 10 runs (388 atoms): 506 to 1,009 s each on 16 vCPUs (Intel Xeon)."]}